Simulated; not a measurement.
{"formula": "Cs2Hg3I8", "space_group": "Cm", "property": "dielectric response", "method": {"name": "r²SCAN perturbation theory for the field, and r²SCAN+rVV10 finite displacements for the vibrations, at 0 K", "program": "dft", "known_error": "In our tests against measurements, in r²SCAN, electronic permittivities of main-group and closed-shell compounds were typically 4% too high (65 crystals), and static ones under 20 were 4% off (85, mostly measured at room temperature)."}, "notes": ["The indices and the reflectance, at normal incidence, hold well below the gap and above the vibrations, and the polarisability is by Clausius and Mossotti's relation. A single permittivity is a mean over directions, and the single index and the reflectance follow from the mean electronic permittivity. The principal indices are listed lowest first, and the birefringence is their spread.", "Tensors have x along a and y in the plane of a and b, and a Born tensor is that of the atom at its site's listed position, with a row for each direction of the field. An element's sites are numbered in the structure's order.", "The listed frequencies are harmonic, at Γ and transverse, with each degenerate set given once. Stability away from Γ wasn't calculated.", "The static permittivity is for a cell that keeps its shape, so it leaves out any part from a piezoelectric strain.", "The values leave out spin–orbit coupling.", "The remaining notes are on the crystal's structure and ground state.", "The gap of a halide in r²SCAN+rVV10 is typically 25 to 35% too narrow, by our tests.", "With spin–orbit coupling a gap in r²SCAN+rVV10 is usually too narrow, so it needn't be nearer the real one than the gap without."], "caution": "Some of these results are doubtful; see the notes after them.", "values": {"static_permittivity": 9.16, "electronic_permittivity": 4.24, "ionic_permittivity": 4.92, "refractive_index": 2.06, "principal_refractive_indices": [2.033, 2.042, 2.102], "birefringence": 0.068, "reflectance_below_the_gap": 0.12, "electronic_polarisability_Å3_per_formula_unit": 71.9, "static_permittivity_tensor": [[8.81, 0, 0.57], [0, 11.1, 0], [0.57, 0, 7.62]], "electronic_permittivity_tensor": [[4.19, 0, 0.11], [0, 4.17, 0], [0.11, 0, 4.36]], "born_charges_e": [{"site": "Cs", "mean": 1.3, "tensor": [[1.33, -0.09, -0.05], [-0.05, 1.29, -0.06], [-0.13, -0.24, 1.28]]}, {"site": "Hg1", "mean": 2.29, "tensor": [[2.11, 0, 0.16], [0, 2.4, 0], [0.05, 0, 2.34]]}, {"site": "Hg2", "mean": 2.31, "tensor": [[2.29, 0.4, 0.06], [-0.47, 2.44, 0.04], [0, 0.09, 2.2]]}, {"site": "I1", "mean": -1.08, "tensor": [[-0.84, 0, 0.13], [0, -0.77, 0], [0.17, 0, -1.63]]}, {"site": "I2", "mean": -1.08, "tensor": [[-1.05, 0, -0.33], [0, -1.03, 0], [-0.06, 0, -1.15]]}, {"site": "I3", "mean": -0.99, "tensor": [[-0.8, 0, -0.07], [-0.09, -0.74, 0.01], [0.04, 0.08, -1.41]]}, {"site": "I4", "mean": -1.39, "tensor": [[-1.87, -0.57, -0.07], [-0.5, -1.33, 0.23], [-0.16, 0.29, -0.97]]}, {"site": "I5", "mean": -1.3, "tensor": [[-1.06, -0.19, 0.15], [-0.27, -1.96, -0.23], [0.17, -0.23, -0.87]]}], "infrared_active_frequencies_cm-1": [12, 14, 21, 22, 24, 25, 29, 30, 31, 32, 35, 36, 38, 42, 45, 50, 52, 54, 55, 57, 65, 67, 69, 71, 83, 88, 102, 104, 108, 112, 121, 129, 130, 143, 147, 158], "permittivity_that_each_adds": [0.05, 0.39, 0.33, 0.17, 0.23, 0.17, 0.44, 0.19, 0.12, 0.21, 0.07, 0.07, 0.04, 0.02, 0.02, 0.01, 0.17, 0.0, 0.13, 0.04, 0.55, 0.61, 0.08, 0.0, 0.11, 0.3, 0.06, 0.03, 0.06, 0.03, 0.05, 0.02, 0.0, 0.0, 0.09, 0.06], "other_optical_frequencies_cm-1": [], "highest_polar_longitudinal_frequency_cm-1": 162}, "structure": {"cell": {"a": 7.37, "b": 21.858, "c": 7.665, "beta": 110.16}, "sites": [["Cs", "4b", 0, 0.1309, 0], ["Hg", "2a", 0.2257, 0, 0.5516], ["Hg", "4b", 0.3784, 0.1942, 0.6405], ["I", "2a", 0.3204, 0, 0.9272], ["I", "2a", 0.8759, 0, 0.2753], ["I", "4b", 0.0101, 0.3067, 1.0202], ["I", "4b", 0.4606, 0.3086, 0.4961], ["I", "4b", 0.4777, 0.0943, 0.4646]], "relaxed_in": "r²SCAN+rVV10", "starting_structure": "a calculated one from the Materials Project"}, "ground_state": {"method": "r²SCAN+rVV10", "program": "dft", "energy_above_hull_meV_per_atom": 0, "magnetic_order": "none"}, "notes_on_the_results": {"notes": ["Of the 4.92 that the ions add to the mean permittivity, 0.61 comes from the vibration at 67 cm⁻¹ (kinetic energy 60% Cs and 37% I), 0.55 from that at 65 cm⁻¹ (57% Cs and 39% I) and 0.44 from that at 29 cm⁻¹ (45% I, 35% Cs and 20% Hg). The lowest vibration that adds 0.1 or more is at 14 cm⁻¹ (47% I, 28% Hg and 25% Cs), and adds 0.39. The polar vibrations' mean frequency, weighted by what each adds and taken over inverse squares, is 30 cm⁻¹. That leaves out those under 14 cm⁻¹, which together add only 0.05.", "The lowest optical vibration's kinetic energy is 43% Cs, 41% I and 16% Hg, and the highest one's 53% I and 47% Hg.", "The lowest frequency is too near zero to tell whether the crystal would distort, since for such a vibration a real one under 20 cm⁻¹ can't be told from an imaginary one."]}, "run_times": {"this_property": ["r²SCAN+rVV10 finite-difference Γ-point phonons with their ground state (13 atoms, 40 k-points): 4.8 min on 16 vCPUs (AMD EPYC).", "r²SCAN DFPT permittivity and Born charges with their ground state (13 atoms, 40 k-points, further k-points of its own for the field's response): 1.7 min on 16 vCPUs (Intel Xeon).", "Together these used 1.7 vCPU-hours."]}}